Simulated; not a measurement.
{"formula": "CoSbSe3", "space_group": "Pnma", "property": "electric field gradients and quadrupole couplings", "method": {"name": "r²SCAN+rVV10", "program": "dft", "known_error": "In our tests on 74 crystals, 83 quadrupole couplings of various elements lay typically 10% from the measured ones, and within 25% four times in five, though small ones can be far off."}, "notes": ["The gradients are for atoms at rest. Vzz is the tensor's principal value of largest size. A coupling is the size of eQVzz/h, for the isotope's tabulated quadrupole moment Q (Stone, IAEA, INDC(NDS)-0833, 2021). A site's number counts its element's sites in the structure's order.", "Spin–orbit coupling is left out, which can move the gradients at and beside Sb. In our tests it moved some heavy elements' by next to nothing, and Bi's in Bi₂Se₃ by over half."], "caution": "The crystal's structure or ground state is in some doubt; see the notes after the results.", "structure": {"cell": {"a": 8.861, "b": 3.696, "c": 13.015}, "sites": [["Co", "4c", 0.1591, 0.25, 0.0458], ["Sb", "4c", 0.0137, 0.25, 0.6642], ["Se", "4c", 0.1811, 0.25, 0.489], ["Se", "4c", 0.2828, 0.25, 0.2089], ["Se", "4c", 0.4979, 0.25, 0.5988]], "relaxed_in": "r²SCAN+rVV10", "starting_structure": "a calculated one from the Alexandria database"}, "values": {"sites": {"Co": {"Vzz_1e21_V_per_m2": -2.18, "asymmetry": 0.26, "isotope": "59Co", "quadrupole_coupling_size_MHz": 22.1, "highest_NQR_line_MHz": 4.71}, "Sb": {"Vzz_1e21_V_per_m2": -19.1, "asymmetry": 0.22, "Vzz_axis": "at 55° to its shortest bond (to Se)", "isotope": "121Sb", "quadrupole_coupling_size_MHz": 251, "highest_NQR_line_MHz": 74.6}, "Se1": {"Vzz_1e21_V_per_m2": 7.73, "asymmetry": 0.38}, "Se2": {"Vzz_1e21_V_per_m2": -17.9, "asymmetry": 0.33}, "Se3": {"Vzz_1e21_V_per_m2": -3.52, "asymmetry": 0.06}}}, "ground_state": {"method": "r²SCAN+rVV10", "program": "dft", "energy_above_hull_meV_per_atom": 24, "magnetic_order": "none"}, "notes_on_the_results": {"notes": ["By Löwdin's projections, Sb's p orbital along the axis of Vzz holds 0.96 electrons, and the two across it 0.80 each on average. These counts move charge from anions to cations, so they compare only between sites with like neighbours, and to about 0.03 electron. In our tests an imbalance of under 0.2 electron followed the gradient poorly.", "The remaining notes are on the crystal's structure and ground state.", "In r²SCAN+rVV10, a gap as narrow as this crystal's is often half the real one, or less."]}, "run_times": {"this_property": ["r²SCAN+rVV10 single point with electric field gradients (20 atoms, 84 k-points): 18 s on 16 vCPUs (Intel Xeon).", "r²SCAN+rVV10 single point (20 atoms, 84 k-points): 44 s on 16 vCPUs (Intel Xeon).", "Together these used 17 vCPU-minutes."]}}